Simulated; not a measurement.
{"formula": "PbBr2", "space_group": "Pnma", "property": "the gap in a hybrid made for molecules, with unscreened exchange at long range", "method": {"name": "a long-range corrected hybrid, starting from the crystal as relaxed in r²SCAN+rVV10", "program": "dft", "settings": {"hybrid": "CAM-B3LYP"}, "run_in": "CAM-B3LYP", "as_run": ["The DFT code calculated the crystal as relaxed in r²SCAN+rVV10, with no atom moved, in CAM-B3LYP, which has 19% exact exchange at short range and 65% at long range, with parameters fitted to molecules."], "in_general": "CAM-B3LYP (Yanai et al., 2004) and LC-ωPBE (Vydrov and Scuseria, 2006) lack a crystal's screening. Spin–orbit coupling and zero-point motion are left out. Allowing for those, in our tests CAM-B3LYP's gaps were 1 to 3 eV too wide in semiconductors and main-group oxides, and LC-ωPBE's 4 to 5, reaching 5 and 7 with partly filled d shells. CAM-B3LYP was within about 1 eV in alkali halides and alkaline-earth fluorides. The DFT code gives the levels and the moments. Our own scripts find the band edges, taking levels between the k-mesh's points from a like hybrid of shorter range.", "caveats": ["Spin–orbit coupling, which is left out, may narrow this gap. In our tests on 186 insulators with lead, pooled over methods from PBE and r²SCAN to hybrids and G₀W₀, it took 0.3 eV off the gap in the median, and up to 1.4."]}, "notes": ["The DFT code calculated the crystal as relaxed in r²SCAN+rVV10, with no atom moved, in CAM-B3LYP, which has 19% exact exchange at short range and 65% at long range, with parameters fitted to molecules."], "structure": {"cell": {"a": 8.004, "b": 4.725, "c": 9.581}, "sites": [["Pb", "4c", 0.2344, 0.25, 0.0895], ["Br", "4c", 0.0172, 0.25, 0.8384], ["Br", "4c", 0.1419, 0.25, 0.4206]], "relaxed_in": "r²SCAN+rVV10", "starting_structure": "a measured one from the Crystallography Open Database"}, "values": {"band_gap_by_CAM-B3LYP_in_eV": 6.75}, "notes_on_the_results": {"notes": ["Band gap (CAM-B3LYP): 6.75 eV, indirect, from a point near k = (0.39, 0.45, 0.03) to a point near k = (0.37, 0, 0.41). The least direct gap is 6.88 eV, at a point near k = (0.31, 0.31, 0). Spin–orbit coupling, which is left out, may narrow this gap. In our tests on 186 insulators with lead, pooled over methods from PBE and r²SCAN to hybrids and G₀W₀, it took 0.3 eV off the gap in the median, and up to 1.4. r²SCAN+rVV10's own gap is 3.54 eV, and its least direct gap is 3.66 eV. Here k is in the reciprocal axes of the conventional cell."]}, "run_times": {"this_calculation": ["CAM-B3LYP single point (12 atoms, 16 k-points): 46 s on 16 vCPUs (Intel Xeon).", "The DFT code, double-range-separated hybrid single point with band energies (12 atoms, 16 k-points, bands at 11 k-points): 3.8 min on 16 vCPUs (Intel Xeon).", "Together these used 73 vCPU-minutes."]}}